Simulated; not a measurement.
{"step": "BHCl2* → BHCl* + Cl*", "face": "Mo(110)", "about": "Part of a network of reactions for the thermal atomic layer deposition of Mo on itself. The slab was cut from the crystal at rev-vdW-DF2's lattice (a = 3.149 Å), and is 6.7 Å thick, with its lowest 50% of atoms held. In rev-vdW-DF2's tests of this slab with Cl, CO and an adatom, a finer k-mesh than the energies' moved an energy of adsorption by up to 0.03 eV (1.5%), a wider cell (where the site was the same) by 0.02 eV (0.8%), and more held layers by 0.02 eV (0.9%), where the percentages are of those energies' mean size. ", "method": "Plane-wave PAW DFT in our DFT code. rev-vdW-DF2 made the structures and vibrations, from starts that learned potentials proposed, and r²SCAN+rVV10, optB88-vdW and RPBE are single points on those structures. optB88-vdW is close kin to rev-vdW-DF2, so their agreement shows little, and RPBE has no dispersion, so it binds large fragments too weakly. A star marks what is adsorbed. Each fragment is alone in its cell on a clean face, where a film that grows is crowded and rough. Energies are electronic, with no zero-point energy unless they say so. The slab is Mo64, with its lowest 32 atoms held, in a cell of 1.12 nm² by 22.5 Å, with a dipole correction. Its k-mesh is 2×2 shifted for structures and 3×3 for energies, which are extrapolated from a Gaussian smearing of 0.2 eV. Each energy had a search for lower electronic states. rev-vdW-DF2's also tested for a magnet, and the other methods have spin only where it found one. Wavenumbers are with the slab held still, so by the reduced mass the stretch of a bond to one of its atoms is too low, by up to about half where that atom is much the lighter. Reactants and products are each at their lowest found, and apart, from runs that aren't among those timed here. Free molecules and solids were relaxed in rev-vdW-DF2 too, in cells and meshes of their own, and each method has one cutoff for them and the slab. Atoms count as bonded within 1.22 times the sum of their covalent radii plus 0.1 Å, and hollows of different stacking aren't told apart.", "search": "The learned potential PET-MAD began 18 scans and 40 guesses with the bonds half made, and refined the lowest, which it also tried at 24 other places. Another learned potential climbed from 32 copies of the lowest tops. DFT tried 2 of the lowest paths, and a lower one may exist. Moves between sites and conformers are taken to be faster than the step. One calculator jumped between all these structures, which is the likely cause of any warning on its trajectory's energy.", "known_errors": ["Against 15 barriers of small molecules on Ru, Rh, Ir and NiAl, derived from measurements (three are those of functionals that match molecular beams, one of them RPBE), the mean absolute error was 0.41 eV (46% of the mean size) in rev-vdW-DF2, 0.50 (55%) in r²SCAN+rVV10, 0.35 (39%) in optB88-vdW and 0.16 (18%) in RPBE. On average rev-vdW-DF2 put the 7 from the gas 0.56 eV (77%) too low, the 5 splittings on the surface 0.29 eV (31%) too low and the 3 recombinations 0.28 eV (22%) too high. In rev-vdW-DF2, 29 differences between them of over 0.2 eV (0.87 on average) were 58% off, and 86% had the right sign. So rev-vdW-DF2 missed our pass mark (0.2 eV and 25%, with differences under 50% off and 85% right in sign). RPBE met it. Trends between faces are barely tested. No measured case had a halogen, a precursor or a large ligand, or was on Mo or a silicide.", "A random 162 steps were searched again on PET-MAD alone, about three times as hard and from another seed. In rev-vdW-DF2 its top was over 0.1 eV lower (about 14% of a typical barrier) in 24, and that much higher in 11. Only 10 of the lower ones were converged saddles that lead to the products, and those were at most 0.5 eV lower.", "As a test of the program alone, VASP made r²SCAN+rVV10 single points on the same structures for 1099 steps of smaller fragments without spin. Its barriers differed from our DFT code's by a mean 0.004 eV (0.6% of their mean size), and by at most 0.03."], "outcome": "The top is a saddle that was converged on DFT's forces, with a negative curvature along its mode. DFT relaxations from its two sides gave the structures before and after it. Those could stop at 0.05 eV/Å, so either may be a shelf and no true minimum.", "top_above_the_reactants_eV": {"rev-vdW-DF2": 0.04, "r²SCAN+rVV10": 0.03, "optB88-vdW": 0.05, "RPBE": 0.09, "range": "0.06 eV, of values near zero (0.02 eV without RPBE)"}, "top_above_the_free_molecule_eV": {"rev-vdW-DF2": -2.36, "r²SCAN+rVV10": -2.61, "optB88-vdW": -2.27, "RPBE": -1.34, "range": "1.27 eV, 59% of their mean size (0.34 eV without RPBE)", "signs": "agree"}, "reaction_energy_eV": {"rev-vdW-DF2": -0.95, "r²SCAN+rVV10": -1.06, "optB88-vdW": -0.94, "RPBE": -0.92, "range": "0.14 eV, 14% of their mean size (0.12 eV without RPBE)", "signs": "agree"}, "rates": {"about": "By transition-state theory, at kT/h over the highest in free energy of the top and the two sides, with no tunnelling, diffusion or count of equivalent paths. Where two fragments meet, a constant is per site, and is to be multiplied by both coverages. The adsorbate's atoms vibrate harmonically on a rigid slab, with imaginary modes and those under 50 cm⁻¹ raised to that, which understates the entropy of what is loosely bound.", "°C": [200, 300, 400], "forward": {"rev-vdW-DF2_zero_point_change_to_the_top_eV": -0.03, "rev-vdW-DF2_prefactor_over_the_top_at_300_°C_per_s": "6.6e+12", "log10_rate_constant_per_s": {"rev-vdW-DF2": [12.6, 12.7, 12.7], "r²SCAN+rVV10": [12.7, 12.8, 12.8], "optB88-vdW": [12.5, 12.6, 12.7], "RPBE": [12.1, 12.3, 12.4], "range": [0.6, 0.5, 0.4], "range_without_RPBE": [0.2, 0.2, 0.1]}}, "backward": {"rev-vdW-DF2_zero_point_change_to_the_top_eV": 0.01, "rev-vdW-DF2_prefactor_over_the_top_at_300_°C_per_s": "2.1e+12", "log10_rate_constant_per_s": {"rev-vdW-DF2": [1.7, 3.6, 4.9], "r²SCAN+rVV10": [0.7, 2.7, 4.1], "optB88-vdW": [1.8, 3.6, 4.9], "RPBE": [1.6, 3.5, 4.8], "range": [1.1, 0.9, 0.8], "range_without_RPBE": [1.1, 0.9, 0.8]}}, "from_the_gas": {"about": "Of an ideal gas that is trapped at every collision, and then either leaves or takes this step, on 15 sites a nm².", "collisions_per_site_and_s_at_10_Pa": [8900.0, 8100.0, 7400.0], "log10_chance_per_collision": {"rev-vdW-DF2": [0.0, 0.0, 0.0], "r²SCAN+rVV10": [0.0, 0.0, 0.0], "optB88-vdW": [0.0, 0.0, 0.0], "RPBE": [0.0, 0.0, 0.0], "range": [0.0, 0.0, 0.0], "range_without_RPBE": [0.0, 0.0, 0.0]}}}, "in_rev-vdW-DF2": {"apart": {"BHCl2*": "Cl to 1 Mo (×2); B to 3 Mo; H to 1 Mo", "BHCl*": "B to 4 Mo; H to 1 Mo; Cl to 1 Mo", "Cl*": "Cl to 3 Mo"}, "along_the_path": {"before": {"eV_against_the_top_on_the_structures_mesh": -0.02, "parting_Cl1–B2_Å": 1.97, "bonded": "Cl to 2 Mo; B to 3 Mo; H to 1 Mo; Cl to 1 Mo"}, "top": {"eV_against_the_top_on_the_structures_mesh": 0.0, "parting_Cl1–B2_Å": 2.17, "bonded": "Cl to 2 Mo; B to 3 Mo; H to 1 Mo; Cl to 1 Mo"}, "after": {"eV_against_the_top_on_the_structures_mesh": -0.62, "parting_Cl1–B2_Å": 3.28, "bonded": "Cl to 3 Mo; B to 3 Mo; H to 1 Mo"}}, "at_the_top": {"bonds_to_the_slab_Å": {"Cl1–Mo(s)": [2.53, 2.66], "B2–Mo(s)": [2.26, 2.33, 2.54], "H3–Mo(s)": [1.95], "Cl4–Mo(s)": [2.76]}, "own_bonds_Å": {"Cl1–B2": 2.17, "B2–H3": 1.28, "B2–Cl4": 1.82}, "bader_charge_e": -0.95, "bader_charges_e": {"Cl1": -0.55, "B2": 0.77, "H3": -0.51, "Cl4": -0.65}, "work_function_eV": {"clean": 4.84, "with_it": 4.71}, "d_band_centre_of_the_bonded_atoms_when_clean_eV": -0.21, "largest_move_of_a_slab_atom_Å": 0.12, "wavenumbers_cm-1": "157i 85 90 118 143 225 262 400 679 746 1232 1951", "structure_Å": "Cl1 0.00 0.00 2.23; B2 -2.10 -0.05 1.70; H3 -2.23 -1.30 1.93; Cl4 -3.09 0.97 2.83; Mo(s) 0.44 -1.49 0.07; Mo(s) -0.59 1.13 0.04; Mo(s) -2.38 -1.51 -0.01; Mo(s) -3.30 1.14 0.09"}}, "notes": ["No barrier was sought between the gas and its adsorbed state."], "run_times": ["a search for a fragment's poses with the learned potential PET-MAD (68 atoms): 369 s on 16 vCPUs (AMD EPYC).", "a search for a step's saddles with the learned potential PET-MAD (68 atoms): 416 s on 16 vCPUs (AMD EPYC).", "rev-vdW-DF2 search for a saddle and its ends in our DFT code, with the learned potential PET-MAD choosing the steps (68 atoms): 545 s on 16 vCPUs (AMD EPYC).", "rev-vdW-DF2 relaxation of a slab in our DFT code (64 atoms): 29 s on 16 vCPUs (AMD EPYC).", "rev-vdW-DF2 single point on a slab in our DFT code, with a search for lower electronic states, 3 runs (64 to 68 atoms): 19 to 363 s each on 16 vCPUs (AMD EPYC).", "r²SCAN+rVV10 single point on a slab in our DFT code, with a search for lower electronic states, 2 runs (64 to 68 atoms): 123 to 198 s each on 16 vCPUs (AMD EPYC).", "optB88-vdW single point on a slab in our DFT code, with a search for lower electronic states, 2 runs (64 to 68 atoms): 37 to 74 s each on 16 vCPUs (AMD EPYC).", "RPBE single point on a slab in our DFT code, with a search for lower electronic states, 2 runs (64 to 68 atoms): 32 to 67 s each on 16 vCPUs (AMD EPYC).", "searches for saddles and their ends with a learned potential, and not DFT (68 atoms): 16 s on one shared H100.", "rev-vdW-DF2 force constants of an adsorbate by finite differences in our DFT code (68 atoms): 510 s on 16 vCPUs (Intel Xeon)."]}